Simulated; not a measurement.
{"formula": "KCdSb", "space_group": "P4/nmm", "property": "electric field gradients and quadrupole couplings", "method": {"name": "r²SCAN+rVV10", "program": "dft", "known_error": "In our tests on 74 crystals, 83 quadrupole couplings of various elements lay typically 10% from the measured ones, and within 25% four times in five, though small ones can be far off."}, "notes": ["The gradients are for atoms at rest. Vzz is the tensor's principal value of largest size. A coupling is the size of eQVzz/h, for the isotope's tabulated quadrupole moment Q (Stone, IAEA, INDC(NDS)-0833, 2021).", "Spin–orbit coupling is left out, which can move the gradients at and beside Sb. In our tests it moved some heavy elements' by next to nothing, and Bi's in Bi₂Se₃ by over half.", "The remaining notes are on the crystal's structure and ground state.", "A real form can lie above another if it is made at high pressure or temperature. DFT can also misrank two forms, as r²SCAN puts rutile above anatase, and hcp Co above bcc."], "caution": "The crystal's structure or ground state is in some doubt; see the notes after the results.", "values": {"sites": {"K": {"Vzz_1e21_V_per_m2": 0.4, "asymmetry": 0.0, "isotope": "39K", "quadrupole_coupling_size_MHz": 0.586, "highest_NQR_line_MHz": 0.293}, "Cd": {"Vzz_1e21_V_per_m2": -2.0, "asymmetry": 0.0}, "Sb": {"Vzz_1e21_V_per_m2": 1.22, "asymmetry": 0.0, "Vzz_axis": "along c", "isotope": "121Sb", "quadrupole_coupling_size_MHz": 16.0, "highest_NQR_line_MHz": 4.8}}}, "structure": {"origin_choice": 2, "cell": {"a": 4.786, "c": 8.218}, "sites": [["K", "2c", 0.25, 0.25, 0.3431], ["Cd", "2a", 0.75, 0.25, 0], ["Sb", "2c", 0.25, 0.25, 0.7877]], "relaxed_in": "r²SCAN+rVV10", "starting_structure": "a calculated one from the Materials Project"}, "ground_state": {"method": "r²SCAN+rVV10", "program": "dft", "energy_above_hull_meV_per_atom": 6, "magnetic_order": "none"}, "notes_on_the_results": {"notes": ["By Löwdin's projections, Sb's p orbital along the axis of Vzz holds 1.56 electrons, and the two across it 1.54 each on average. These counts move charge from anions to cations, so they compare only between sites with like neighbours, and to about 0.03 electron. In our tests an imbalance of under 0.2 electron followed the gradient poorly.", "The remaining notes are on the crystal's structure and ground state.", "The crystal lies 6 meV per atom above another structure of this formula, one built by analogy with a form of NaCdSb, in space group Pnma.", "In r²SCAN+rVV10, a gap as narrow as this crystal's is often half the real one, or less."]}, "run_times": {"this_property": ["r²SCAN+rVV10 single point with electric field gradients (6 atoms, 2,016 k-points): 8 s on 16 vCPUs (AMD EPYC).", "r²SCAN+rVV10 single point with electric field gradients (6 atoms, 968 k-points): 24 s on 4 vCPUs (AMD EPYC).", "r²SCAN+rVV10 single point (6 atoms, 486 k-points): 17 s on 4 vCPUs (AMD EPYC).", "Together these used 4.9 vCPU-minutes."]}}